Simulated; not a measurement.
{"formula": "Y5In3", "space_group": "Cmmm", "property": "relaxed structure and formation energy", "method": {"name": "r²SCAN", "program": "dft", "known_error": "On alloys and other crystals with few anions or none in our tests, it missed measured formation enthalpies by 0.05 eV per atom and volumes by 1.5% on average. Its competing phases and elements may have used any of our builds. Put on one zero, their energies agreed within 0.13 meV per atom in nine of ten, but about one magnetic run in fifty ended in another state."}, "notes": ["A learned potential took the relaxation's first steps, and DFT finished it. No distortion of lower symmetry was looked for, except any that an order of spins or orbitals brings, so the crystal may be unstable against one.", "The hull is built from a list of measured and predicted phases of these elements, in the same method. Most of those were relaxed by a learned potential and then loosely by DFT, which in a few left the potential's cell as it was.", "In our tests the cohesive energies of 22 transition metals missed by 0.4 eV per atom on average, and a compound carries its elements' errors in proportion.", "The states at the Fermi level are averaged over about 0.1 eV.", "A label such as Y1 counts that element's sites, in the structure's order.", "The formation energy is relative to hcp Y (ferromagnetic in r²SCAN, unlike the real metal; the moments lower that metal by about 40 meV per Y atom) and tetragonal In.", "r²SCAN can give a metal moments that are too large, or that the real one lacks, and can choose the wrong order."], "values": {"formation_energy_eV_per_atom": -0.461, "energy_above_hull_meV_per_atom": 94, "cohesive_energy_eV_per_atom": 3.94, "band_gap_eV": 0.0, "states_at_fermi_level_per_eV_per_atom": 0.67, "unenhanced_sommerfeld_coefficient_mJ_per_K2_per_mol_of_atoms": 1.58, "density_g_per_cm3": 5.78, "volume_Å3_per_atom": 28.34, "magnetic_order": "antiferromagnetic", "kind_of_order_is_decided_in_this_method": true, "net_moment_μB_per_formula_unit": 0.0, "dimensions_of_bonding": 3, "is_polar": false, "nearest_neighbours_Å": {"Y–In": 3.14, "Y–Y": 3.37}, "neighbours": {"Y1": "8 Y (4 at 3.37 and 4 at 3.44 Å) and 6 In (4 at 3.52 and 2 at 3.89 Å)", "Y2": "6 In (4 at 3.31 and 2 at 3.37 Å) and 8 Y (2 at 3.37, 4 at 3.82 and 2 at 3.89 Å)", "Y3": "6 In (2 at 3.14, 2 at 3.20 and 2 at 3.60 Å) and 7 Y (1 at 3.40, 2 at 3.44 and 4 at 3.82 Å)", "In1": "10 Y (4 at 3.14, 4 at 3.37 and 2 at 3.89 Å)", "In2": "10 Y at 3.20 to 3.60 Å"}, "shortest_distances_of_other_pairs_Å": {"In–In": 3.98}, "lowest_mixture_of_other_formulas": [{"formula": "Y3In2", "space_group": "I4/mcm", "share_of_atoms": 0.625, "formation_energy_eV_per_atom": -0.592, "structure_is_by_analogy": true}, {"formula": "Y2In", "space_group": "P6_3/mmc", "share_of_atoms": 0.375, "formation_energy_eV_per_atom": -0.495, "structure_is_from": "the Materials Project"}], "energy_above_that_mixture_meV_per_atom": 94}, "structure": {"cell": {"a": 7.79, "b": 11.011, "c": 5.286}, "sites": [["Y", "2a", 0, 0, 0], ["Y", "4e", 0.25, 0.25, 0], ["Y", "4h", 0.2819, 0, 0.5], ["In", "2b", 0.5, 0, 0], ["In", "4j", 0, 0.2118, 0.5]], "relaxed_in": "r²SCAN", "before_relaxation": {"source": "a calculated one from the Alexandria database", "space_group": "Cmmm", "cell": {"a": 8.197, "b": 10.809, "c": 5.148}, "sites": [["Y", "2a", 0, 0, 0], ["Y", "4e", 0.25, 0.25, 0], ["Y", "4h", 0.286, 0, 0.5], ["In", "2b", 0.5, 0, 0], ["In", "4j", 0, 0.208, 0.5]]}}, "notes_on_the_results": {"notes": ["Another structure of this formula, one built by analogy in space group I4/mcm, lies 91 meV per atom below the crystal. That structure has a formation energy of −0.552 eV per atom and 28.5 Å³ per atom, and is listed with 16 atoms in its primitive cell. On its own mesh of k-points, that structure's gap is zero in r²SCAN."]}, "run_times": {"relaxation_and_ground_state": ["The learned potential PET-MAD, first guess at the structure, which DFT may not use (8 atoms): 10 s on 4 vCPUs (AMD EPYC).", "r²SCAN single point, 6 runs (8 atoms): from 11 s (160 k-points, light settings) to 53 s (160 k-points, spin-polarised, light settings) on 4 vCPUs (Intel Xeon), summing to 3.0 min.", "r²SCAN single point, 11 runs (spin-polarised): from 9 s (16 atoms, 80 k-points, light settings) to 2.3 min (16 atoms, 240 k-points) on 16 vCPUs, summing to 6.8 min.", "r²SCAN relaxation, 2 runs (spin-polarised): 27 s (8 atoms, 192 k-points, 7 steps) and 34 s (16 atoms, 96 k-points, 5 steps) on 16 vCPUs (Intel Xeon).", "r²SCAN single point with band energies (16 atoms, 240 k-points, bands at 109 k-points, spin-polarised): 34 s on 16 vCPUs (AMD EPYC).", "Together these used 2.4 vCPU-hours."]}}